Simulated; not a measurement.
{"material": "amorphous Zn₆₆In₂₉Si₅ oxide", "family": "amorphous oxide semiconductors", "design": {"base": "Zn", "second": "Si", "second_percent": 5, "third": "In", "third_percent": 29, "fourth": null, "fourth_percent": 0}, "nominal_atomic_percent": {"In": 13.21, "O": 54.44, "Si": 2.28, "Zn": 30.07}, "method": "One cell of this glass, which learned potentials quenched from the melt and DFT then relaxed. One cell's values scatter about the glass's. Springs kept the hot anions from pairing. So fast a quench leaves more disorder than a real glass has, and the composition may really crystallise or unmix. VASP then calculated the cells in r²SCAN+rVV10 at one k-point, without spin. A cell counts as relaxed if no force is over 0.15 eV/Å. A learned potential proposes how the ions follow a strain or a field, and directions in which it slides are pinned. That can leave one cell's modulus a fifth too high. The moduli are Voigt's averages, an upper bound. Neighbours are counted within 1.32 times the cation's usual distance to its three nearest anions, and their means are over the cations. The mean bond length averages each kind of bond's median. The formation energy is from the elements' crystals and molecules, whose runs had their own cutoff and k-meshes, with no correction. The electrons' responses are plain r²SCAN's. ε∞ is from our DFT code, by perturbation theory on a 3×3×3 mesh, with the cells as VASP had relaxed them. The ions' part of κ is VASP's, with Born charges from a finite field at one k-point. The spectrum is VASP's, of independent electrons on a 3×3×3 mesh, with the empty bands raised by HSE06's shift. Tauc's line is fitted where α is 30,000 to 200,000 per cm, and no gap is given where it ends well below the cells' lowest transitions. The index is at 633 nm, from our DFT code's ε∞, with that spectrum's dispersion.", "check_against_measurements": {"summary": "Against measurements on dense films and bulk glasses of oxides and oxynitrides, this method's mean error, and its root-mean-square error in a change, were: density 1% low and 5% (45 cases); Young's modulus 18% low and 21% (29 cases); index 1% high and 3% (34 cases); dielectric constant κ 3% low and 37% (76 cases); Tauc gap 13% low and 23% (31 cases, and 1 with no value). Over amorphous materials of all sorts, they were 1% high and 2% for 50 bond lengths, and 1% high and 13% for 53 coordination numbers. No formation energy or thermal conductivity was compared. Those cases had ε∞ from VASP's finite field at one k-point, so the index and κ with our DFT code's ε∞ haven't been compared with measurements.", "properties": {"density": {"bar": "met", "least_change_taken_as_resolved": "12%"}, "Young's modulus": {"bar": "missed, with an error in a change of 21% (23% among films), against a bar of 11% and 64% for predicting no change", "least_change_taken_as_resolved": "26%"}, "refractive index": {"bar": "missed, with an error in a change of 4.1% among films, against a bar of 3.5% and 19% for predicting no change", "least_change_taken_as_resolved": "7%"}, "dielectric constant κ": {"bar": "missed, with an error in a change of 37% (45% among films), against a bar of 15% and 90% for predicting no change", "least_change_taken_as_resolved": "57%"}, "mean bond length": {"bar": "missed, with an error in a change of 2.7% among films, against a bar of 2% and 22% for predicting no change", "least_change_taken_as_resolved": "4%"}, "mean coordination number": {"bar": "missed, with an error in a change of 13% (15% among films), against a bar of 10% and 69% for predicting no change", "least_change_taken_as_resolved": "17%"}}}, "atoms_in_the_cell": {"In": 14, "O": 56, "Si": 2, "Zn": 31}, "density_g_per_cm3": 6.081, "youngs_modulus_gpa": 104.095, "mean_coordination": 4.638, "mean_bond_length_angstrom": 2.047, "formation_energy_ev_per_atom": -1.711, "static_dielectric_constant": 14.295, "refractive_index": 2.15, "bulk_modulus_gpa": 115.555, "shear_modulus_gpa": 38.558, "electronic_dielectric_constant": 4.345, "hse06_gap_between_levels_at_gamma_ev": 2.379, "failures": [], "structure_from_the_learned_potential": {"cubic_cell_side_angstrom": 10.808, "positions_angstrom": {"In": [[9.708, 0.754, 2.839], [2.646, 8.812, 10.239], [7.749, 1.388, 8.345], [3.073, 5.32, 9.766], [3.987, 3.95, 1.725], [5.127, 10.716, 9.738], [0.158, 7.437, 8.811], [8.509, 5.121, 8.616], [5.961, 7.089, 9.679], [1.328, 2.794, 2.073], [0.779, 5.119, 6.562], [9.017, 6.004, 5.119], [4.49, 1.808, 4.247], [10.477, 10.634, 9.164]], "O": [[10.41, 7.331, 2.248], [7.501, 8.009, 0.045], [1.211, 10.706, 5.84], [7.932, 3.383, 7.536], [9.575, 0.902, 7.518], [0.2, 9.836, 3.078], [4.248, 6.898, 3.427], [0.36, 3.108, 6.427], [1.2, 5.475, 8.692], [8.419, 3.955, 4.605], [2.335, 3.576, 0.186], [4.654, 8.685, 9.807], [10.633, 4.235, 1.509], [4.7, 8.14, 6.114], [1.985, 8.516, 8.162], [4.654, 5.79, 0.656], [6.78, 5.056, 9.788], [1.448, 7.93, 4.161], [2.671, 5.809, 6.14], [0.102, 5.467, 4.508], [5.815, 1.757, 8.923], [1.299, 1.094, 8.633], [9.57, 8.257, 4.655], [9.113, 0.767, 4.852], [7.255, 7.019, 7.941], [4.392, 6.226, 8.398], [0.449, 9.171, 10.388], [0.256, 1.121, 1.133], [6.393, 0.896, 3.338], [4.098, 10.761, 7.669], [2.735, 9.186, 1.575], [6.914, 10.115, 8.65], [9.888, 3.39, 9.59], [2.184, 6.83, 0.149], [9.77, 6.022, 7.118], [8.206, 10.281, 1.958], [3.753, 3.446, 8.606], [9.934, 9.035, 7.793], [9.718, 6.282, 10.062], [7.105, 6.676, 4.838], [2.36, 4.815, 2.821], [8.769, 0.626, 10.154], [5.697, 10.655, 1.07], [3.798, 10.483, 3.955], [3.3, 1.957, 2.439], [3.287, 2.517, 5.839], [8.557, 2.378, 1.963], [3.233, 0.358, 10.541], [0.401, 2.107, 3.815], [5.96, 1.808, 5.892], [6.269, 9.055, 3.208], [7.904, 5.65, 2.033], [5.424, 3.684, 3.345], [7.247, 9.636, 6.008], [5.682, 3.203, 0.684], [5.473, 4.864, 5.928]], "Si": [[10.77, 8.257, 3.537], [6.63, 10.378, 2.362]], "Zn": [[0.603, 5.671, 2.568], [5.667, 5.546, 4.001], [5.518, 9.696, 6.949], [6.907, 3.573, 5.902], [2.039, 9.84, 4.289], [5.579, 3.549, 9.54], [3.29, 7.392, 7.259], [6.523, 5.069, 0.933], [8.942, 4.172, 2.636], [5.953, 6.629, 6.574], [9.747, 2.681, 5.151], [3.44, 7.126, 1.648], [9.519, 2.22, 0.272], [4.507, 1.827, 7.332], [8.023, 8.759, 7.697], [7.887, 9.815, 10.731], [0.965, 10.056, 1.263], [2.593, 6.216, 4.258], [2.216, 10.431, 7.489], [4.612, 8.676, 4.194], [0.207, 4.789, 10.427], [1.535, 1.832, 5.428], [7.252, 0.593, 5.193], [10.075, 10.335, 6.118], [2.602, 2.038, 9.788], [6.65, 2.516, 2.185], [3.707, 0.106, 1.717], [10.708, 2.459, 8.136], [7.614, 8.504, 4.451], [8.862, 6.971, 0.938], [3.844, 4.352, 6.795]]}}, "structure_relaxed_by_dft": {"cubic_cell_side_angstrom": 10.779, "positions_angstrom": {"In": [[9.686, 0.753, 2.824], [2.617, 8.782, 10.211], [7.711, 1.37, 8.293], [3.076, 5.305, 9.731], [3.975, 3.948, 1.724], [5.099, 10.68, 9.712], [0.147, 7.411, 8.779], [8.501, 5.098, 8.611], [5.945, 7.064, 9.668], [1.319, 2.786, 2.065], [0.778, 5.109, 6.534], [8.99, 5.992, 5.116], [4.483, 1.806, 4.237], [10.441, 10.609, 9.133]], "O": [[10.383, 7.317, 2.245], [7.464, 7.994, 0.07], [1.199, 10.674, 5.823], [7.887, 3.373, 7.536], [9.543, 0.902, 7.479], [0.215, 9.821, 3.075], [4.253, 6.866, 3.409], [0.364, 3.105, 6.407], [1.208, 5.462, 8.654], [8.398, 3.945, 4.611], [2.308, 3.58, 0.186], [4.629, 8.651, 9.812], [10.596, 4.224, 1.508], [4.683, 8.123, 6.095], [1.967, 8.492, 8.139], [4.642, 5.783, 0.64], [6.778, 5.042, 9.781], [1.457, 7.909, 4.164], [2.663, 5.805, 6.122], [0.098, 5.459, 4.493], [5.795, 1.742, 8.916], [1.29, 1.09, 8.61], [9.552, 8.25, 4.653], [9.089, 0.754, 4.827], [7.238, 6.987, 7.932], [4.393, 6.214, 8.367], [0.426, 9.14, 10.364], [0.258, 1.125, 1.115], [6.374, 0.879, 3.327], [4.087, 10.727, 7.652], [2.734, 9.137, 1.585], [6.885, 10.071, 8.617], [9.853, 3.41, 9.556], [2.157, 6.795, 0.143], [9.745, 6.015, 7.108], [8.197, 10.248, 1.941], [3.74, 3.435, 8.588], [9.907, 9.005, 7.766], [9.695, 6.269, 10.048], [7.087, 6.666, 4.834], [2.35, 4.786, 2.82], [8.734, 0.642, 10.109], [5.683, 10.648, 1.05], [3.801, 10.468, 3.945], [3.289, 1.956, 2.433], [3.281, 2.522, 5.819], [8.535, 2.373, 1.962], [3.201, 0.339, 10.518], [0.398, 2.102, 3.801], [5.945, 1.789, 5.89], [6.249, 9.008, 3.16], [7.873, 5.648, 2.075], [5.413, 3.666, 3.339], [7.236, 9.6, 5.978], [5.655, 3.195, 0.685], [5.451, 4.845, 5.905]], "Si": [[10.753, 8.242, 3.534], [6.618, 10.344, 2.336]], "Zn": [[0.611, 5.665, 2.55], [5.684, 5.532, 3.979], [5.515, 9.667, 6.933], [6.884, 3.561, 5.886], [2.043, 9.825, 4.28], [5.583, 3.539, 9.51], [3.272, 7.382, 7.233], [6.519, 5.054, 0.948], [8.927, 4.164, 2.652], [5.926, 6.603, 6.568], [9.714, 2.652, 5.151], [3.445, 7.134, 1.635], [9.477, 2.241, 0.262], [4.49, 1.826, 7.32], [8.004, 8.716, 7.659], [7.873, 9.793, 10.678], [0.966, 10.036, 1.253], [2.606, 6.193, 4.241], [2.208, 10.406, 7.463], [4.607, 8.649, 4.178], [0.242, 4.788, 10.41], [1.53, 1.826, 5.416], [7.232, 0.584, 5.165], [10.035, 10.272, 6.084], [2.582, 2.033, 9.769], [6.636, 2.504, 2.177], [3.693, 0.098, 1.727], [10.669, 2.459, 8.112], [7.6, 8.485, 4.408], [8.84, 6.959, 0.952], [3.825, 4.343, 6.773]]}}, "run_times": ["melt and quench on the learned potential PET-MAD-S 1.6, 6 runs (97 to 103 atoms): 3,738 to 7,495 s each on 4 vCPUs (Intel Xeon).", "r²SCAN response to a field in our DFT code, 4 runs (97 to 103 atoms): 25 to 31 s each on one H100."]}